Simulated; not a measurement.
{"material": "amorphous Al₄₁Si₃₅Ba₂₄ oxide", "nominal_atomic_percent": {"Al": 16.05, "Ba": 9.39, "O": 60.86, "Si": 13.7}, "how_its_cells_were_made": "The learned potential PET-MAD-S 1.6 cooled 6 melts of about 100 atoms (starting temperature 4000 to 4500 K) at 87 to 99 K/ps, with its pressure corrected to DFT's, to 45% of their starting temperature, and then to 300 K in a few ps. VASP, in r²SCAN+rVV10 without spin, then relaxed each glass's atoms and volume at 0 K. Springs kept the hot anions from pairing. So fast a quench leaves more disorder than a real glass has, and the composition may really crystallise or unmix.", "cell": "Number 1 of 6. One cell's values scatter about the glass's.", "atoms_in_the_cell": {"Al": 16, "Ba": 9, "O": 61, "Si": 14}, "structure": {"method": "A learned potential's quench, last relaxed in r²SCAN+rVV10 by our DFT code.", "cubic_cell_side_angstrom": 11.513, "positions_angstrom": {"Al": [[10.08, 9.24, 9.13], [8.63, 0.18, 4.95], [4.2, 2.89, 10.57], [8.76, 8.05, 11.41], [9.8, 5.23, 0.79], [4.27, 8.93, 7.97], [11.36, 8.1, 1.6], [10.2, 10.84, 7.0], [2.03, 1.24, 9.4], [1.21, 5.91, 0.99], [4.81, 10.66, 3.08], [5.83, 10.17, 5.84], [7.7, 8.68, 4.91], [11.39, 2.43, 11.45], [3.01, 8.37, 2.41], [4.7, 7.35, 5.09]], "Ba": [[4.07, 1.94, 5.43], [9.63, 11.37, 1.59], [5.89, 11.36, 9.88], [6.86, 6.56, 9.43], [7.86, 4.45, 4.91], [10.98, 4.4, 8.76], [0.42, 2.92, 3.61], [2.58, 0.7, 1.15], [1.53, 7.51, 6.68]], "O": [[9.8, 11.03, 8.88], [3.6, 1.28, 10.22], [2.48, 8.95, 10.82], [7.53, 2.08, 1.91], [5.46, 5.8, 4.47], [8.74, 6.32, 11.49], [3.76, 3.16, 0.74], [9.11, 0.72, 6.68], [2.59, 9.33, 8.26], [1.7, 4.55, 1.91], [9.0, 4.36, 2.15], [10.55, 6.5, 7.32], [8.84, 8.76, 3.6], [10.16, 8.85, 0.59], [7.59, 10.33, 5.68], [5.96, 9.53, 2.42], [1.89, 5.7, 8.29], [3.28, 10.09, 2.43], [0.24, 8.87, 9.36], [4.89, 8.81, 9.69], [9.56, 1.85, 4.61], [6.49, 2.24, 4.42], [1.63, 7.62, 1.58], [4.24, 7.61, 6.8], [9.28, 3.54, 6.69], [1.47, 11.17, 9.95], [5.86, 2.55, 10.14], [9.9, 9.09, 7.32], [11.05, 6.33, 1.49], [7.58, 4.31, 8.93], [7.74, 0.13, 3.44], [5.98, 8.54, 5.05], [0.39, 11.09, 6.95], [8.32, 7.4, 5.98], [6.23, 6.93, 2.26], [10.11, 10.58, 4.96], [7.72, 3.7, 11.46], [4.08, 5.36, 2.19], [3.8, 6.63, 10.12], [2.23, 1.37, 7.65], [4.81, 11.03, 4.78], [8.19, 11.13, 10.94], [10.68, 4.03, 11.43], [5.31, 10.23, 7.48], [1.67, 1.13, 5.06], [1.04, 2.44, 10.14], [0.29, 1.7, 1.48], [3.43, 7.68, 3.94], [8.2, 1.77, 9.41], [8.78, 8.32, 9.69], [5.3, 0.73, 2.44], [10.23, 1.21, 10.92], [7.05, 8.43, 0.25], [11.38, 9.23, 2.95], [6.45, 4.37, 2.39], [3.59, 4.17, 9.6], [1.57, 5.63, 10.86], [11.4, 2.14, 6.67], [4.42, 8.12, 0.81], [3.14, 2.97, 3.29], [10.79, 8.01, 5.2]], "Si": [[7.67, 3.64, 1.55], [10.32, 9.17, 4.15], [1.64, 9.64, 9.55], [6.01, 8.31, 1.44], [9.83, 2.15, 6.21], [1.1, 0.97, 6.54], [3.86, 8.12, 10.74], [6.68, 1.33, 3.11], [9.83, 7.63, 6.52], [7.36, 3.12, 9.94], [2.66, 5.47, 9.67], [9.12, 0.54, 10.02], [3.22, 3.95, 2.04], [5.51, 5.62, 2.85]]}}, "density": {"method": "The volume that VASP's r²SCAN+rVV10 gave after the learned potential's quench.", "known_error": "It was 4% from the measured density (root mean square) in 45 oxide glasses and dense films.", "g_per_cm3": 3.3}, "thermal_conductivity": {"method": "Calculated by the harmonic theory of Allen and Feldman, in r²SCAN+rVV10 without spin, by our plane-wave PAW DFT code. That relaxed the cell's atoms again at its volume, to 0.003 eV/Å, and found its force constants by perturbation theory, at 500 eV and Γ. They were interpolated to 4×4×4 wavevectors, with the long-ranged forces of the Born charges. A mode's diffusivity sums its couplings to the others by the heat flux, and we gave that sum's delta function a Gaussian's standard deviation of 1.3 meV, which is four spacings of the lower half of the modes. The modes have Bose–Einstein statistics, and the structure is frozen at every temperature. Anharmonicity, the long free paths of sound waves, any electrons' heat and a film's interfaces are left out.", "known_error": "It usually reads low, and it failed its check on films. For about 55 bulk oxide glasses at room temperature, it gave a median 0.8 of the measured value, and 0.65 to 1.1 for eight in ten. About a quarter of those were measured as diffusivities, which we multiplied by our own heat capacities. For 19 oxide and nitride films the median was 0.8 too, but that range was 0.5 to 1.6, and it predicted the changes between one laboratory's films no better than assuming none. In–Zn and In–Ga–Zn oxides read 0.45 to 0.75, and no oxide of Hf or Zr could be checked. Other temperatures are nearly unchecked, and the cold values can be much lower still, as Si₃N₄'s was at 100 K.", "cautions": ["Some of these results are doubtful; see the notes after them."], "at_300_k_w_per_m_k": 0.658, "along_x_y_and_z_at_300_k_w_per_m_k": [0.738, 0.641, 0.594], "by_temperature_w_per_m_k": {"100 K": 0.335, "150 K": 0.459, "200 K": 0.548, "250 K": 0.611, "300 K": 0.658, "400 K": 0.72, "500 K": 0.756, "600 K": 0.78}, "notes_on_the_results": {"cautions": ["In this cell, some interpolated modes away from Γ are imaginary, and are left out."]}}, "dielectric_response": {"method": "Perturbation theory in r²SCAN+rVV10 by our DFT code, on a shifted 2×2×2 mesh, with the ions' part from the harmonic modes at Γ. One soft mode can dominate that part in a cell.", "known_error": "These weren't themselves checked against measurements. In 356 oxide cells both constants were a median 2% above those of a method in VASP, whose static constant erred by about 25% against measured oxides. That one was 1.6 to 1.8 times too high for five of nine films with much La or Zr, and only 0.4 to 0.6 of the four highest measured constants, those of Nb₂O₅, SrTa₂O₆, LaLuO₃ and a bismuth borate.", "electronic_dielectric_constant": 2.55, "static_dielectric_constant": 7.68, "mean_born_charges_e": {"Al": 2.6, "Ba": 2.57, "O": -1.76, "Si": 3.03}}, "run_times": ["r²SCAN+rVV10 relaxation, perturbation theory with a field and Allen–Feldman sums in our DFT code (100 atoms): 464 s on 16 vCPUs (AMD EPYC)."]}